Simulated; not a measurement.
{"formula": "CsLi(NH2)2", "space_group": "P6_222", "property": "refractive index and optical absorption", "method": {"name": "r²SCAN by independent particles, moved to HSE06's gap, without excitons, local fields, phonons or spin–orbit coupling", "program": "dft", "known_error": "In our tests on 54 crystals with direct gaps over 1.2 eV, it missed the refractive index measured below the gap by 3% on average, while Abbe numbers were about a quarter too high, and absorption near the edge was often only half the measured."}, "notes": ["The onsets share the error of HSE06's gap. In our tests on 150 semiconductors to which it gave 1 to 4 eV, HSE06 missed the measured gap by 0.3 eV on average, and was up to about 1 eV too narrow in ionic ones.", "The remaining notes are on the crystal's structure and ground state.", "The gap in r²SCAN is typically 20 to 30% too narrow, by our tests."], "values": {"refractive_index_at_long_wavelengths": 1.68, "electronic_permittivity": 2.84, "refractive_index_at_589_nm": 1.71, "refractive_index_at_589_nm_by_polarisation": {"across c": 1.7, "along c": 1.73}, "birefringence_at_long_wavelengths": 0.022, "birefringence_at_589_nm": 0.031, "abbe_number": 32, "onset_of_direct_absorption_at_1_per_μm_eV": 3.8, "onset_above_band_gap_eV": 0.13, "onset_of_direct_absorption_at_10_per_μm_eV": 5.47, "direct_absorption_at_589_nm_per_μm": 0, "efficiency_of_an_ideal_solar_cell_0.5_μm_thick_by_direct_absorption_percent": 0.3}, "structure": {"cell": {"a": 6.319, "c": 8.3}, "sites": [["Cs", "3c", 0.5, 0, 0], ["Li", "3b", 0, 0, 0.5], ["N", "6i", 0.1439, 0.2878, 0], ["H", "12k", 0.0957, 0.4039, 0.052]], "relaxed_in": "r²SCAN", "starting_structure": "a calculated one from the Materials Project"}, "ground_state": {"method": "r²SCAN", "program": "dft", "energy_above_hull_meV_per_atom": 0, "magnetic_order": "none"}, "notes_on_the_results": {"notes": ["Every transition is moved up by 0.81 eV, which makes the least direct gap 3.72 eV, as in HSE06. The band gap in HSE06 is 3.67 eV, and without phonons nothing is absorbed between the two.", "The transition across r²SCAN's least direct gap, at Γ, is weak: its Kane energy 2|p|²/m is 0.86 eV, as a mean over polarisations (0.00 across c and 2.6 along c). The first transition at that point whose mean Kane energy is 1 eV or more lies 1.98 eV higher.", "Some polarisation reaches 1 per μm at 3.73 eV, and at 4.25 eV all of them do, a spread of 0.52 eV. By axis, it is first reached at 4.25 eV across c and 3.73 eV along c.", "Up to 11 eV, the mean ε₂, smoothed, has peaks of 2.8 at 7.2 eV, 2.8 at 8.1 eV, 1.8 at 9.7 eV and 1.9 at 10.7 eV."]}, "run_times": {"this_property": ["HSE06 single point with band energies (24 atoms, 48 k-points, bands at 4 k-points): 24 s on 16 vCPUs (AMD EPYC).", "r²SCAN single point with independent-particle optics, 2 runs (24 atoms, 100 k-points): 18 s (1 k-point for the optics, 36 empty bands) and 3.9 min (66 empty bands) on 4 vCPUs (AMD EPYC).", "Together these used 23 vCPU-minutes."]}}